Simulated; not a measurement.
{"what": "Modifying a surface, as before an etch: added N, on bare InP(110)", "coverage": "6 N atoms in the cell, which is 4.1 per nm², or 1 for each (1×1) cell of the unreconstructed face", "series": "The coverage changes, through 2, 4, 6, 12, 18 and 24 in the cell.", "method": "Plane-wave PAW DFT in our DFT code, with a smooth cutoff centred on 570 eV, a Γ-centred 3×3 mesh, a dipole correction, and Gaussian smearing of 0.02 eV, extrapolated to zero. Slabs and gases were relaxed in r²SCAN+rVV10. RPBE, rev-vdW-DF2 and HSE06 are single points on the r²SCAN+rVV10 structures and lattice, and of those only rev-vdW-DF2 has dispersion. The cell keeps the untreated lattice, so a modified layer can be strained. Energies have no zero-point, thermal or spin–orbit terms, and none is a barrier. Each slab's energy had a search for lower electronic states, spin-polarised ones included (a lighter one in HSE06). Each gas is the lowest of a few shapes, in each functional's own lowest spin, which needn't be the measured ground state.", "starting_surface": "In₃₀P₃₀, over 147.0 Å². The slab was cut from the bulk crystal, with 5 atomic layers and a bare, relaxed back. The lowest 2 are held.", "search": "Basin hopping with short anneals, on the learned potentials PET-MAD-XS and PET-MAD-S (1.6), which have no spin, tried 6,964 structures, with the added atoms on the surface, in its bonds and beneath it. From the lowest, 400 more were tried on another learned potential. The lowest structures at a neighbouring coverage (after a further search) and with other added elements were also tried here, first on a learned potential. The structure shown was missed by this coverage's own search, and found by a further search from a neighbouring coverage's lowest. The surface's own atoms could move, but none was added or lost. A structure didn't count if a molecule had come off, if two like added atoms had bonded, if one lay among the held atoms, or if it stood over 6 Å above the starting top. DFT calculated 21 of them and relaxed 14, with PET-MAD-S choosing the optimiser's steps. The lowest in this cell needn't be the real surface's form, nor one that it can reach.", "known_errors": "This kind's check against measurements passed for structures, and missed for energies and levels. In r²SCAN+rVV10, 25 bond lengths of adatoms on metals, Si and Ge were off by a mean 1.3% (0.03 Å), and the commonest site was right in all 30 layers, though for I on Ni(100) the lowest structure was a rebuilt one, and not the measured overlayer. It overbound H, O, Cl and I on metals by a mean 12% of the bond to the free atom (0.41 eV in 14 cases, against a mark of 8%), and by 28% in the four with a halogen. On those 14, rev-vdW-DF2 erred by 12% and RPBE by 5%. They take the lowest calculated coverage, which can be below the measured one. In r²SCAN+rVV10, eight changes of a work function, ionisation energy or electron affinity were off by a mean 38% (0.51 eV, against a mark of 25%), and 11 of 12 measured signs were right. The largest error was 87% (2.6 eV), for O on diamond, where the search found a rebuilt layer that the real surface needn't have. No binding energy was checked on a semiconductor. Against nine measured enthalpies of reactions among main-group gases, the bare electronic energies were off by a mean 2% (0.16 eV) in r²SCAN+rVV10, 8% in RPBE, 5% in rev-vdW-DF2 and 2% in HSE06. Against four of tungsten's fluorides, which also lack spin–orbit coupling, r²SCAN+rVV10 overbound by a mean 7% (0.9 eV). Removal energies haven't been checked against measurements, and aren't etch rates. They can jump by several eV between coverages, with how well the hole heals. Of about 1,600 whose remaining atoms another calculation also reached, a fifth were over 10% lower with the rest in its lowest known form. RPBE's removal energies can be far below the others'. In one test each on Si, TiN and HfO₂, relaxing the slabs in RPBE at its own volume raised them by 1, 5 and 19% (up to 0.65 eV), which closed under a fifth of that difference. A second search, twice as hard and from another seed, ended over 0.05 eV a cell above or below the first in 3 of 78 plain overlayers, and in 33 of 76 rebuilt layers. Those 33 differed by a median 3% of the mean reaction energy (0.04 eV), and four by over 10%. On the same structures and one k-point, VASP differed from our DFT code by a mean 0.7% in both 173 reaction energies (0.01 eV) and 100 removal energies (0.03 eV). Lower structures can still have been missed. A rebuilt layer's shift of levels depends on the structure that its search ended in, which all the methods share. In 76 such layers a second search moved it by a mean 22% (0.24 eV) in r²SCAN+rVV10, and by up to 2 eV, with a change of sign. It moved 78 plain overlayers' shifts by a mean 4%, and seven of those by 0.05 to 0.5 eV.", "lowest_structure_in_r²SCAN+rVV10": "Back bonds broken in the cell: 10. Added atoms that lie beneath a neighbour: 4. Atoms other than H, N, O, S and halogens that lie over 1.2 Å from the starting places that they best match: 1 In (up to 3.8 Å; 1 lifted by over 1.5 Å, and at most 2.2) and 2 P (up to 5.3 Å; 1 lifted by over 1.5 Å, and at most 1.5). New bonds among the surface's own atoms: 1 In–In and 1 In–P.", "reaction_energies_eV (negative is downhill)": [{"reaction": "1/2 N₂(g) → N(surface)", "mean_from_the_starting_surface": {"r²SCAN+rVV10": 0.05, "RPBE": 0.52, "rev-vdW-DF2": 0.11, "HSE06": 0.3}, "methods_on_its_sign": "they agree", "mean_from_4_to_6_in_the_cell": {"r²SCAN+rVV10": 0.03, "RPBE": 0.62, "rev-vdW-DF2": 0.11, "HSE06": 0.32}}, {"reaction": "N(g) → N(surface)", "mean_from_the_starting_surface": {"r²SCAN+rVV10": -4.74, "RPBE": -4.54, "rev-vdW-DF2": -5.05, "HSE06": -4.6}, "methods_on_its_sign": "they agree"}, {"reaction": "NH₃(g) → N(surface) + 3/2 H₂(g)", "mean_from_the_starting_surface": {"r²SCAN+rVV10": 1.04, "RPBE": 1.33, "rev-vdW-DF2": 0.95, "HSE06": 1.41}, "methods_on_its_sign": "they agree"}], "taking_off_an_atom": {"about": "The energy to take one atom of the surface into the gas, alone or with ligands from within 5 Å. PET-MAD-S ranked up to 12 unlike atoms that have enough within that reach, mostly with only their own and the nearest others, and DFT relaxed what the easiest of those left behind. That had no further search, so each value is an upper bound on its reaction's energy in this cell. A lone atom was taken from a modified site. Bonds and moves are net changes, since a like atom can drop into the hole. Only these products were tried.", "from_this_surface": [{"leaves_as": "In(g)", "its_unpaired_electrons_in_r²SCAN+rVV10": 1, "energy_eV": {"r²SCAN+rVV10": 3.73, "RPBE": 3.0, "rev-vdW-DF2": 3.57, "HSE06": 3.42}, "methods_on_the_sign": "they agree", "bonds_cut": {"In–P": 1, "In–N": 1}, "atoms_tried": 4, "largest_move_of_the_rest_Å": 0.55}], "from_the_starting_surface": [{"leaves_as": "In(g)", "its_unpaired_electrons_in_r²SCAN+rVV10": 1, "energy_eV": {"r²SCAN+rVV10": 5.54, "RPBE": 4.17, "rev-vdW-DF2": 4.62, "HSE06": 5.3}, "methods_on_the_sign": "they agree", "bonds_cut": {"In–P": 3}, "net_bonds_gained_by_the_rest": {"P–P": 2, "In–P": -2}, "atoms_tried": 2, "largest_move_of_the_rest_Å": 1.55, "with_the_rest_in_its_lowest_known_form": {"about": "Another calculation reached a lower structure of the remaining atoms, by taking InO off the surface with added O (1 in the cell). Getting there from this one may take several hops, which weren't calculated.", "energy_eV": {"r²SCAN+rVV10": 5.02, "RPBE": 3.9, "rev-vdW-DF2": 4.41, "HSE06": 4.75}}}]}, "the_modified_layer": {"about": "All in r²SCAN+rVV10, as means over each group. For the surface's own atoms, two numbers are the values before and after the modification. Bonds are judged by distance. A back bond joins two of the starting surface's atoms, other than H and terminal groups, and counts as broken once it's 25% longer or another atom has gone into it. ICOHP (more negative for a stronger covalent bond, and not a bond energy) and the bond order ICOBI come from our DFT code's own, still provisional projection, and compare only between bonds of the same elements. Bader's charges are left out where their basins are in doubt. Löwdin's depend on the projection, and show only trends.", "added_atoms": [{"atoms": "2 N, bonded to 2 P, with at least one of those over 0.6 Å above it", "height_over_those_Å": 0.18, "Bader_charge_e": -2.08, "Löwdin_charge_e": -0.88, "N–P": {"length_Å": 1.642, "range_Å": [1.6, 1.7], "ICOHP_eV": -10.15, "ICOBI": 1.03}}, {"atoms": "1 N, bonded to 3 In and 1 P, with at least one of those over 0.6 Å above it", "height_over_those_Å": 0.08, "Bader_charge_e": -1.75, "Löwdin_charge_e": -0.84, "N–In": {"length_Å": 2.31, "range_Å": [2.27, 2.34], "ICOHP_eV": -3.39, "ICOBI": 0.56}, "N–P": {"length_Å": 1.715, "ICOHP_eV": -8.7, "ICOBI": 0.82}}, {"atoms": "1 N, bonded to 2 In and 1 P, with at least one of those over 0.6 Å above it", "height_over_those_Å": -0.43, "Bader_charge_e": -1.94, "Löwdin_charge_e": -0.93, "N–In": {"length_Å": 2.251, "range_Å": [2.14, 2.36], "ICOHP_eV": -3.51, "ICOBI": 0.52}, "N–P": {"length_Å": 1.577, "ICOHP_eV": -11.87, "ICOBI": 1.11}}, {"atoms": "1 N, bonded to 2 P", "height_over_those_Å": -0.26, "Bader_charge_e": -2.13, "Löwdin_charge_e": -0.9, "N–P": {"length_Å": 1.61, "range_Å": [1.56, 1.66], "ICOHP_eV": -10.89, "ICOBI": 1.03}}, {"atoms": "1 N, bonded to 2 In and 1 P", "height_over_those_Å": 0.32, "Bader_charge_e": -1.88, "Löwdin_charge_e": -0.87, "N–In": {"length_Å": 2.223, "range_Å": [2.18, 2.27], "ICOHP_eV": -3.69, "ICOBI": 0.52}, "N–P": {"length_Å": 1.553, "ICOHP_eV": -12.82, "ICOBI": 1.33}}], "lowest_and_highest_added_atom_over_the_starting_top_Å": [-2.33, 0.42], "mean_distance_to_the_nearest_like_added_atom_Å": {"N": 2.61}, "the_surface's_atoms": [{"atoms": "6 In, bonded to 1 N of the added atoms", "rise_Å": -0.07, "Bader_charge_e": [0.91, 1.1], "change_of_Löwdin_charge_e": 0.16, "back_bonds_an_atom": {"before": 3.7, "kept": 2.7, "broken": 1.0, "new": {"In": 0.2}}, "kept_back_bonds": {"to": "P", "length_Å": [2.552, 2.581], "ICOHP_eV": [-4.45, -4.31], "ICOBI": [0.795, 0.767]}}, {"atoms": "1 lifted In, bonded to 1 N of the added atoms", "rise_Å": 2.24, "Bader_charge_e": [0.87, 0.64], "change_of_Löwdin_charge_e": -0.14, "back_bonds_an_atom": {"before": 3.0, "kept": 0.0, "broken": 3.0, "new": {"P": 1.0}}}, {"atoms": "1 P, bonded to 2 N of the added atoms", "rise_Å": 1.09, "Bader_charge_e": [-0.82, 1.82], "change_of_Löwdin_charge_e": 1.24, "back_bonds_an_atom": {"before": 3.0, "kept": 0.0, "broken": 3.0}}, {"atoms": "1 P, bonded to 3 N of the added atoms", "rise_Å": -0.41, "Bader_charge_e": [-0.82, 3.28], "change_of_Löwdin_charge_e": 1.97, "back_bonds_an_atom": {"before": 3.0, "kept": 0.0, "broken": 3.0}}, {"atoms": "1 lifted P, bonded to 4 N of the added atoms", "rise_Å": 1.5, "Bader_charge_e": [-0.96, 3.55], "change_of_Löwdin_charge_e": 2.07, "back_bonds_an_atom": {"before": 4.0, "kept": 0.0, "broken": 4.0}}], "broken_back_bonds_in_the_cell": 10}, "levels_eV": {"about": "The edges are the highest filled and lowest empty levels on the mesh, from the vacuum over the top face. The whole slab's are often states of its untreated back, so the upper half's take only levels with a third or more of their weight above about the starting slab's middle, and can jump by 1 eV or more as a level crosses that share. They are a thin slab's, which may be surface states, and aren't the bulk's ionisation energy or electron affinity.", "edges": {"r²SCAN+rVV10": {"before": {"whole_slab": [-5.41, -4.01], "upper_half": [-5.41, -4.01]}, "after": {"whole_slab": [-5.07, -3.89], "upper_half": [-5.07, -3.89]}}, "HSE06": {"before": {"whole_slab": [-5.6, -3.83], "upper_half": [-5.6, -3.83]}, "after": {"whole_slab": [-5.22, -3.68], "upper_half": [-5.22, -3.68]}}}, "rise_of_the_vacuum_level_over_the_held_atoms'_potential": {"r²SCAN+rVV10": -0.14, "RPBE": -0.17, "rev-vdW-DF2": -0.18, "HSE06": -0.15}}, "other_structures": {"others_that_r²SCAN+rVV10_relaxed_to_within_0.01_to_0.2_eV_a_cell": 0, "some_with_other_sites_or_bonds (which needn't be the next lowest)": [{"r²SCAN+rVV10_energy_above_this_one_eV_a_cell": 0.22, "added_atoms": "3 N bonded to 2 In and 1 P, with at least one of those over 0.6 Å above it; 2 N bonded to 2 P; 1 N bonded to 2 In and 1 P. Broken bonds of the surface's own: 10. New ones: 2."}]}, "structure": {"about": "Relaxed in r²SCAN+rVV10, in Cartesian Å, and without its 24 deepest atoms.", "cell": [[12.486, 0.0, 0.0], [0.0, 11.772, 0.0], [0.0, 0.0, 28.0]], "added": ["N 9.89 11.13 11.20", "N 12.28 9.99 11.20", "N 1.93 11.00 10.30", "N 9.53 1.65 9.96", "N 12.04 0.59 9.91", "N 0.11 10.20 8.45"], "others": ["In 1.97 9.85 12.36", "P 10.82 9.87 11.87", "P 5.78 1.61 10.80", "P 6.20 7.70 10.72", "P 2.09 7.52 10.66", "P 10.37 7.65 10.53", "P 10.55 0.56 10.37", "In 7.74 0.26 10.14", "In 12.49 6.34 10.05", "In 4.22 6.35 10.03", "In 8.22 6.43 10.02", "P 0.39 10.93 9.97", "In 3.53 0.59 9.86", "In 2.12 2.75 8.68", "In 6.10 2.95 8.61", "P 12.47 4.29 8.58", "In 2.10 9.03 8.52", "P 8.21 4.46 8.47", "P 4.07 4.46 8.42", "In 10.26 2.98 8.40", "In 6.29 8.87 8.40", "P 8.39 10.33 8.37", "In 10.65 9.02 8.36", "P 4.26 10.37 8.33", "In 0.06 11.63 6.59", "In 0.04 5.82 6.44", "P 2.03 7.44 6.42", "P 6.24 1.57 6.40", "P 10.46 7.39 6.39", "P 10.46 1.44 6.38", "P 2.04 1.49 6.38", "In 8.32 5.92 6.38", "In 4.12 5.95 6.36", "In 8.30 0.07 6.34", "P 6.24 7.38 6.34", "In 4.17 0.07 6.32"]}, "run_times": ["r²SCAN+rVV10 relaxation of the starting surface in our DFT code, with other functionals' single points (60 atoms): 1,436 s on 16 vCPUs (AMD EPYC 9755).", "r²SCAN+rVV10 relaxations of a gas in our DFT code, with other functionals' single points, 5 runs (1 to 4 atoms): 29 to 690 s each on 8 vCPUs (AMD EPYC, Intel Xeon).", "relaxations with the treatment undone, on the learned potential PET-MAD-S (1.6): 20 s on 16 vCPUs (AMD EPYC 9755).", "r²SCAN+rVV10 relaxations of the surfaces that products leave behind, in our DFT code, with other functionals' single points, 2 runs (59 to 65 atoms): 3,367 to 4,112 s each on 16 vCPUs (AMD EPYC, AMD EPYC 9755).", "HSE06 single points in our DFT code, from r²SCAN+rVV10's states (59 atoms): 3,872 s on 32 vCPUs (AMD EPYC 9755).", "basin hopping on the learned potentials PET-MAD-XS and PET-MAD-S (1.6), 4 runs (66 atoms): 692 to 1,351 s each on 16 vCPUs (AMD EPYC, Intel Xeon).", "random changes to structures, with no calculation, 2 runs: 4 to 5 s each on 4 vCPUs (Intel Xeon).", "relaxations with a learned potential, and not DFT, 4 runs (66 atoms): 2 to 25 s each on one shared H100.", "r²SCAN+rVV10 relaxations of a coverage's candidates in our DFT code, with other functionals' single points, 2 runs (66 atoms): 1,329 to 11,316 s each on 16 vCPUs (Intel Xeon, Intel Xeon 6975P-C).", "HSE06 single points in our DFT code, from r²SCAN+rVV10's states (66 atoms): 88 s on one H100."]}